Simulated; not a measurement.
{"formula": "Y2Pd3AuGe4", "space_group": "P-4m2", "property": "orbital make-up of the electronic states", "method": {"name": "r²SCAN, with Löwdin's projections of the states", "program": "our DFT code", "known_error": "In our tests on 61 crystals, our DFT code and VASP agreed within 0.05 eV on a centre and 1 point on a share nine times in ten, but another choice of orbitals often changes a share by 10 to 60% of itself, and typically moves a centre by 0.1 eV, or by 0.3 for an early metal's d and 0.7 for a metal's p."}, "notes": ["Our DFT code projects the states on free atoms' orbitals, made orthogonal by Löwdin's method, and our own script averages over energy, so counts and shares are approximate.", "A shell's centre is the mean energy of the middle 80% of its filled states, over all its element's atoms, and its marks are the means around their 10% and 90% points. Its count includes its share of the bonds, so a formally empty shell has one too.", "Energies are from the Fermi level, and states are counted down to −12 eV, or −17 for Y 4d, Ge 4s and Ge 4p. A shell may have gaps between its marks, so its centre is a mean and needn't be a level. Weight in a distant band can pull a mark far out, and the centre too.", "Densities of states are of both spins, and are converged to about 5%, except beside narrow peaks and in dips. Those at the Fermi level are averaged over about 0.1 eV, so beside a steep edge they take in its tail.", "The rest of the states lies in shells that aren't named, such as most elements' outer s, or in no orbital, as between the atoms. Most metals' empty p shells aren't projected on, so their neighbours' counts and shares take in part of that weight.", "The d shell of Y is wide enough to take in part of the neighbours' states, so its weight in the filled states and at the Fermi level can be too high.", "These states are calculated without spin–orbit coupling, which would split Au 5d."], "values": {"filled_shells": {"Y 4d": {"electrons_per_atom": 2.0, "centre_eV": -2.47, "lower_mark_eV": -7.8, "upper_mark_eV": -0.3}, "Pd 4d": {"electrons_per_atom": 9.2, "centre_eV": -3.86, "lower_mark_eV": -5.7, "upper_mark_eV": -2.0}, "Au 5d": {"electrons_per_atom": 9.6, "centre_eV": -5.38, "lower_mark_eV": -6.5, "upper_mark_eV": -3.2}, "Ge 4s": {"electrons_per_atom": 1.4, "centre_eV": -9.11, "lower_mark_eV": -11.0, "upper_mark_eV": -2.7}, "Ge 4p": {"electrons_per_atom": 2.9, "centre_eV": -3.55, "lower_mark_eV": -6.6, "upper_mark_eV": -0.7}}, "states_at_the_fermi_level_per_eV_per_atom": 0.37, "mean_states_per_eV_per_atom_in_ranges_from_the_fermi_level": {"−1.5 to 0 eV": 0.52, "−0.3 to 0 eV": 0.43, "0 to 0.3 eV": 0.36, "0 to 1.5 eV": 0.33}, "shares_at_the_fermi_level_percent": {"Ge 4p": 37, "Y 4d": 28, "Pd 4d": 18, "Ge 4s": 7, "Au 5d": 3, "the rest": 7}, "states_at_the_fermi_level_per_eV_per_atom_of_its_element": {"Y 4d": 0.52, "Pd 4d": 0.22, "Au 5d": 0.13, "Ge 4s": 0.06, "Ge 4p": 0.34}}, "structure": {"cell": {"a": 4.249, "c": 10.333}, "sites": [["Y", "2g", 0, 0.5, 0.2492], ["Pd", "1a", 0, 0, 0], ["Pd", "2g", 0, 0.5, 0.6273], ["Au", "1b", 0.5, 0.5, 0], ["Ge", "1c", 0.5, 0.5, 0.5], ["Ge", "1d", 0, 0, 0.5], ["Ge", "2g", 0, 0.5, 0.8597]], "relaxed_in": "r²SCAN", "starting_structure": "a calculated one from the Alexandria database"}, "ground_state": {"method": "r²SCAN", "program": "our DFT code", "energy_above_hull_meV_per_atom": 45, "magnetic_order": "none"}, "notes_on_the_results": {"notes": ["Within 1.5 eV of the Fermi level the density of states, per eV and atom and averaged over about 0.1 eV, is highest (0.65) at −1.15 eV. Within 1.5 eV of the Fermi level it is lowest (0.16) at the upper end of that range."]}, "run_times": {"this_property": ["Our DFT code, r²SCAN single point with density of states (10 atoms, 324 k-points, 1,792-point k-mesh for the density of states): 26 s on 16 vCPUs (AMD EPYC)."]}}